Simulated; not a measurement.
{"formula": "PtAu", "space_group": "Cmmm", "property": "Mössbauer parameters", "of": {"nucleus": "197Au"}, "method": {"name": "r²SCAN", "program": "dft", "known_error": "Those of linear gold(I) were 11 to 38% too small, and those of square-planar gold(III) up to 1.9 mm/s off, most of all where the measured one is near zero."}, "notes": ["Spin–orbit coupling is left out, which can move the gradients at and beside Pt and Au. In our tests it moved some heavy elements' by next to nothing, and Bi's in Bi₂Se₃ by over half."], "caution": "The crystal's structure or ground state is in some doubt; see the notes after the results.", "structure": {"cell": {"a": 2.787, "b": 4.853, "c": 4.878}, "sites": [["Pt", "2a", 0, 0, 0], ["Au", "2c", 0.5, 0, 0.5]], "relaxed_in": "r²SCAN", "starting_structure": "a calculated one from the Alexandria database"}, "values": {"sites": {"Au": {"isomer_shift_mm_per_s": null, "quadrupole_splitting_mm_per_s": 0.42, "Vzz_1e21_V_per_m2": 3.82, "asymmetry": 0.45, "Vzz_axis": "along b"}}}, "ground_state": {"method": "r²SCAN", "program": "dft", "energy_above_hull_meV_per_atom": 37, "magnetic_order": "none"}, "notes_on_the_results": {"notes": ["The parameters are for atoms at rest. Velocities are for the γ ray of 77.3 keV. The splitting has the sign of eQVzz, for the ground level's tabulated quadrupole moment Q of +547 mb (Stone, IAEA, INDC(NDS)-0833, 2021).", "At Au the isomer shift comes out as −0.47 mm/s.", "By Löwdin's projections in the DFT code, Au's d orbitals hold 9.73 electrons, and dxy + dx²−y² − (dxz + dyz)/2 − dz² is −0.05, with z along the axis of Vzz. These counts move charge from anions to cations, so they compare only between sites with like neighbours, and to about 0.03 electron. A positive imbalance makes Vzz more positive, but uneven p orbitals, which aren't counted, often outweigh it.", "The isomer shift is against a source in Pt, from the density at the nucleus by a straight line that is fitted to the measured shifts of 12 sites. It misses those by nearly a fifth of their range, so the shift isn't given as a value.", "The remaining notes are on the crystal's structure and ground state.", "Another structure of this formula, one from the Materials Project in space group R-3m, lies 13 meV per atom below the crystal."]}, "run_times": {"this_property": ["r²SCAN single point with electric field gradients (2 atoms, 30,720 k-points): 1.7 min on 4 vCPUs (Intel Xeon).", "r²SCAN single point with electric field gradients on a coarser k-mesh as a check (2 atoms, 11,520 k-points): 26 s on 4 vCPUs (Intel Xeon).", "r²SCAN single point (2 atoms, 6,912 k-points): 13 s on 4 vCPUs (AMD EPYC).", "Together these used 9.3 vCPU-minutes."]}}